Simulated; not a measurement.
{"formula": "CaMg5Au6", "space_group": "P2/m", "property": "plasma frequency and Fermi velocity", "method": {"name": "r²SCAN", "program": "The DFT code and BoltzTraP2 26.3.1", "known_error": "In our tests on 28 metals, its plasma frequencies missed the measured ones by 13% in the median and were mostly too high, most of all in the magnets Fe and FeSn, at 1.7 and 2.6 times the measured."}, "notes": ["BoltzTraP2 interpolated the bands from 5330 irreducible k-points. The sums over the Fermi surface are at 300 K, without spin–orbit coupling. The plasma frequency is Drude's, unscreened. All electrons are taken to have one mean free path λ, which isn't calculated. Correlations that make electrons heavier are left out."], "values": {"plasma_frequency_eV": 7.07, "rms_fermi_velocity_1e5_m_per_s": 11.2, "resistivity_times_mean_free_path_1e-16_ohm_m2": 11.4, "lowest_plasma_frequency_eV": 6.89, "highest_plasma_frequency_eV": 7.2, "resistivity_times_mean_free_path_along_best_axis_1e-16_ohm_m2": 11.0, "resistivity_times_mean_free_path_along_worst_axis_1e-16_ohm_m2": 11.9}, "structure": {"cell": {"a": 4.715, "b": 6.676, "c": 7.434, "beta": 107.91}, "sites": [["Ca", "1a", 0, 0, 0], ["Mg", "1b", 0, 0.5, 0], ["Mg", "2m", 0.3329, 0, 0.6625], ["Mg", "2n", 0.3394, 0.5, 0.6754], ["Au", "2j", 0.5, 0.2666, 0], ["Au", "4o", 0.1724, 0.2629, 0.3486]], "relaxed_in": "r²SCAN", "starting_structure": "a calculated one from the Alexandria database"}, "ground_state": {"method": "r²SCAN", "program": "dft", "energy_above_hull_meV_per_atom": 29, "magnetic_order": "none"}, "notes_on_the_results": {"notes": ["The plasma frequency is 7.20 eV along b, 7.11 at 18° from [10−1] and 6.89 at 8° from [101], with a root mean square of 7.07. On their own k-mesh, these sums have 0.28 states per eV and atom at the Fermi level.", "The resistivity times λ is 11.0 × 10⁻¹⁶ Ω m² along b, 11.2 at 20° from a and 11.9 along [101], with a harmonic mean of 11.4."]}, "run_times": {"this_property": ["r²SCAN single point with band energies, 16 runs (12 atoms, 192 k-points): from 14 s (bands at 320 k-points) to 39 s (bands at 888 k-points) on 16 vCPUs (AMD EPYC), summing to 6.7 min.", "BoltzTraP2, band interpolation and Boltzmann transport, 4 runs (12 atoms): from 19 s (7 bands, 108 irreducible k-points) to 45 s (8 bands, 1,958 irreducible k-points) on 4 vCPUs (AMD EPYC), summing to 1.8 min.", "BoltzTraP2, band interpolation and Boltzmann transport (12 atoms, 8 bands, 5,330 irreducible k-points): 71 s on 32 vCPUs (AMD EPYC).", "Together these used 2.5 vCPU-hours."]}}